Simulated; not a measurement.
{"formula": "HfCu2P2", "space_group": "P-3m1", "property": "relaxed structure and formation energy", "method": {"name": "r²SCAN", "program": "dft", "known_error": "On compounds other than oxides and halides in our tests, it missed measured formation enthalpies by 0.06 eV per atom and volumes by 1.6% on average. Its competing phases and elements may have used any of our builds. Put on one zero, their energies agreed within 0.13 meV per atom in nine of ten, but about one magnetic run in fifty ended in another state."}, "notes": ["A learned potential took the relaxation's first steps, and DFT finished it. No distortion of lower symmetry was looked for, except any that an order of spins or orbitals brings, so the crystal may be unstable against one.", "The values with spin–orbit coupling rest on a further run, with no atom moved. All the others leave it out.", "The hull is built from a list of measured and predicted phases of these elements, in the same method. Most of those were relaxed by a learned potential and then loosely by DFT, which in a few left the potential's cell as it was.", "In our tests the cohesive energies of 22 transition metals missed by 0.4 eV per atom on average, and a compound carries its elements' errors in proportion.", "The states at the Fermi level are averaged over about 0.1 eV.", "The formation energy is relative to hcp Hf, fcc Cu and black P (measured enthalpies usually start from red P or else from white P, which lies higher).", "Our list of phases has no other structure of this formula, so none was compared."], "structure": {"cell": {"a": 3.782, "c": 6.134}, "sites": [["Hf", "1a", 0, 0, 0], ["Cu", "2d", "1/3", "2/3", 0.3646], ["P", "2d", "1/3", "2/3", 0.7527]], "relaxed_in": "r²SCAN", "before_relaxation": {"source": "a calculated one from the Materials Project", "space_group": "P-3m1", "cell": {"a": 3.778, "c": 6.12}, "sites": [["Hf", "1a", 0, 0, 0], ["Cu", "2d", "1/3", "2/3", 0.3624], ["P", "2d", "1/3", "2/3", 0.753]]}}, "values": {"formation_energy_eV_per_atom": -0.712, "energy_above_hull_meV_per_atom": 0, "cohesive_energy_eV_per_atom": 4.9, "band_gap_eV": 0.0, "states_at_fermi_level_per_eV_per_atom": 0.1, "unenhanced_sommerfeld_coefficient_mJ_per_K2_per_mol_of_atoms": 0.24, "density_g_per_cm3": 8.03, "volume_Å3_per_atom": 15.19, "magnetic_order": "none", "formation_energy_with_spin_orbit_eV_per_atom": -0.709, "band_gap_with_spin_orbit_eV": 0.0, "states_at_fermi_level_with_spin_orbit_per_eV_per_atom": 0.1, "dimensions_of_bonding": 3, "is_polar": false, "nearest_neighbours_Å": {"Cu–P": 2.3, "Hf–P": 2.66}, "neighbours": {"Hf": "6 P at 2.66 Å, 6 Cu at 3.13 Å and 6 Hf at 3.78 Å [HfP₆ octahedron]", "Cu": "4 P (3 at 2.30 and 1 at 2.38 Å), 3 Cu at 2.74 Å and 3 Hf at 3.13 Å [CuP₄ tetrahedron]", "P": "4 Cu (3 at 2.30 and 1 at 2.38 Å) and 3 Hf at 2.66 Å"}, "lowest_mixture_of_other_formulas": [{"formula": "Cu2P", "space_group": "Fm-3m", "share_of_atoms": 0.6, "formation_energy_eV_per_atom": -0.123, "structure_is_from": "Alexandria"}, {"formula": "HfP", "space_group": "P6_3/mmc", "share_of_atoms": 0.4, "formation_energy_eV_per_atom": -1.437, "structure_is_from": "the Materials Project"}], "energy_above_that_mixture_meV_per_atom": -64}, "notes_on_the_results": {"notes": ["Through its 6 P, Hf shares edges with 6 Hf and 6 Cu, and corners with 12 Cu. Through its 4 P, Cu shares edges with 3 Hf and 3 Cu, and corners with 6 Hf and 6 Cu (Cu–P–Cu 111°).", "The relaxed crystal is itself among the listed phases, one from the Materials Project, and the Materials Project or the COD lists a sample in its space group.", "No lower state came from starting with parallel spins.", "Its electrons could fill whole bands, but these overlap the next by at least 0.79 eV."]}, "run_times": {"relaxation_and_ground_state": ["r²SCAN single point, 5 runs (5 atoms): from 5 s (450 k-points, light settings) to 12 s (1,352 k-points) on 4 vCPUs (AMD EPYC), summing to 38 s.", "r²SCAN relaxation (5 atoms, 600 k-points, 4 steps): 8 s on 4 vCPUs (AMD EPYC).", "r²SCAN single point with band energies (5 atoms, 756 k-points, bands at 349 k-points): 14 s on 4 vCPUs (AMD EPYC).", "r²SCAN single point with density of states (5 atoms, 288 k-points, 2,304-point k-mesh for the density of states): 7 s on 4 vCPUs (AMD EPYC).", "r²SCAN+SOC single point with density of states (5 atoms, 288 k-points, 2,304-point k-mesh for the density of states): 13 s on 16 vCPUs (AMD EPYC).", "Together these used 7.9 vCPU-minutes."]}}